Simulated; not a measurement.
{"formula": "LaNi6Si4", "space_group": "P-6m2", "property": "electric field gradients and quadrupole couplings", "method": {"name": "r²SCAN", "program": "our DFT code", "known_error": "In our tests on 74 crystals, 83 quadrupole couplings of various elements lay typically 10% from the measured ones, and within 25% four times in five, though small ones can be far off."}, "notes": ["The gradients are for atoms at rest. Vzz is the tensor's principal value of largest size. A coupling is the size of eQVzz/h, for the isotope's tabulated quadrupole moment Q (Stone, IAEA, INDC(NDS)-0833, 2021). A site's number counts its element's sites in the structure's order."], "caution": "Some of these results are doubtful; see the notes after them.", "structure": {"cell": {"a": 6.617, "c": 3.769}, "sites": [["La", "1a", 0, 0, 0], ["Ni", "3j", 0.5354, 0.4646, 0], ["Ni", "3k", 0.207, 0.793, 0.5], ["Si", "1c", "1/3", "2/3", 0], ["Si", "3k", 0.7979, 0.2021, 0.5]], "relaxed_in": "r²SCAN", "starting_structure": "a calculated one from the Alexandria database"}, "values": {"sites": {"La": {"Vzz_1e21_V_per_m2": -4.24, "asymmetry": 0.0, "Vzz_axis": "along c", "isotope": "139La", "quadrupole_coupling_size_MHz": 21.1, "highest_NQR_line_MHz": 4.53}, "Ni1": {"Vzz_1e21_V_per_m2": -1.96, "asymmetry": 0.03, "isotope": "61Ni", "quadrupole_coupling_size_MHz": 7.66, "highest_NQR_line_MHz": 3.83}, "Ni2": {"Vzz_1e21_V_per_m2": -3.6, "asymmetry": 0.03, "isotope": "61Ni", "quadrupole_coupling_size_MHz": 14.1, "highest_NQR_line_MHz": 7.06}, "Si1": {"Vzz_1e21_V_per_m2": -1.3, "asymmetry": 0.0}, "Si2": {"Vzz_1e21_V_per_m2": 2.03, "asymmetry": 0.06}}}, "ground_state": {"method": "r²SCAN", "program": "our DFT code", "energy_above_hull_meV_per_atom": 49, "magnetic_order": "none"}, "notes_on_the_results": {"notes": ["The gradient at Ni1 and Ni2 is less sure than the known error says. In our repeats of gradients over 0.3 × 10²¹ V/m² that passed our other checks, our DFT code's and VASP's sizes differed by over a quarter at 17 of 48 sites of Ni and 12 of 44 of Ir, against 4% of all others.", "At Ni1, Ni2, Si1 and Si2, a coarser mesh of k-points may change the gradient by up to a quarter, or by 0.04 × 10²¹ V/m² where it is small."]}, "run_times": {"this_property": ["Our DFT code, r²SCAN single point with electric field gradients (11 atoms, 1,700 k-points): 20 s on 16 vCPUs (AMD EPYC).", "Our DFT code, r²SCAN single point with electric field gradients (11 atoms, 832 k-points): 33 s on 4 vCPUs (AMD EPYC).", "Together these used 7.5 vCPU-minutes."]}}